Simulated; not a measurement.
{"formula": "CaZn7O8", "space_group": "P3m1", "property": "surface energy and band edges", "of": {"face": "(1 1 -2 0)", "termination": "half a plane of Zn4O2, with O at 0.12 Å beneath it as cut"}, "method": {"name": "r²SCAN on a slab, with HSE06 for the band edges that are marked so", "program": "dft", "known_error": "In our tests on ten faces, ionisation energies were on average 0.4 eV off in HSE06 and 0.8 in r²SCAN, and up to 1.1 and 1.7 too low (MgO), and seven faces' affinities 0.3 and 0.4 eV off on average, and up to 0.9 and 1.2; the surface energy is untested."}, "notes": ["The cut leaves half of one plane on each side, and a face that ends in a whole plane can have very different values.", "The cut breaks 10.0 Zn–O (1.99 to 2.00 Å) and 3.3 Ca–O (2.17 Å) bonds per nm², for the two new faces together.", "The slab is bare and stoichiometric. A learned potential (PET-OMat) chose its cut and starting positions, from which r²SCAN relaxed it, with its middle held. A reconstruction may have been missed.", "The remaining notes are on the crystal's structure and ground state.", "The gap of an oxide of Zn, Cd, In or tetravalent Sn in r²SCAN is often half the real one."], "structure": {"cell": {"a": 6.603, "c": 5.249}, "sites": [["Ca", "1a", 0, 0, 0], ["Zn", "1b", "1/3", "2/3", 0.4979], ["Zn", "3d", 0.5001, 0.4999, 0.9969], ["Zn", "3d", 0.8285, 0.1715, 0.5015], ["O", "1a", 0, 0, 0.4311], ["O", "1b", "1/3", "2/3", 0.88], ["O", "3d", 0.4987, 0.5013, 0.3769], ["O", "3d", 0.8196, 0.1804, 0.8735]], "relaxed_in": "r²SCAN", "starting_structure": "a calculated one, made by putting other elements into a structure from the Materials Project or the Crystallography Open Database and relaxing it with the learned potential PET-OMat", "slab": {"atoms": 96, "thickness_A": 19.8, "surface_cell": {"a": 5.25, "b": 11.44, "gamma": 90.0}}}, "values": {"surface_energy_J_per_m2": 0.93, "ionisation_energy_eV": 5.59, "electron_affinity_eV": 4.04, "ionisation_energy_hse06_eV": 6.41, "electron_affinity_hse06_eV": 3.6, "gap_at_face_eV": 1.55, "tensile_surface_stress_averaged_over_directions_N_per_m": 0.6, "outer_atoms_move_out_from_slab_middle_A": {"Zn": -0.37, "O": -0.22}}, "ground_state": {"method": "r²SCAN", "program": "dft", "energy_above_hull_meV_per_atom": 39, "magnetic_order": "none"}, "notes_on_the_results": {"notes": ["Another cut of this face gives 0.99 J/m², as the mean of its two sides."]}, "run_times": {"this_property": ["The learned potential PET-OMat, first guess at the structure, which DFT may not use (16 atoms): 11 s on 4 vCPUs (Intel Xeon).", "The learned potential PET-OMat, screening and relaxations of candidate slabs, 4 runs (at most 128 atoms): from 2.4 min (1 face) to 5.5 min (13 faces) on 16 vCPUs (AMD EPYC), summing to 15 min.", "r²SCAN single point, 22 runs: from 14 s (32 atoms, 42 k-points) to 25 min (160 atoms, 35 k-points, cell with vacuum) on 16 vCPUs (AMD EPYC), summing to 70 min.", "r²SCAN single point, 5 runs: from 16 s (16 atoms, 64 k-points) to 36 s (32 atoms, 16 k-points, cell with vacuum) on 4 vCPUs (AMD EPYC), summing to 2.0 min.", "r²SCAN relaxation in a fixed cell (32 atoms, 12 k-points, cell with vacuum, 5 steps): 62 s on 4 vCPUs (Intel Xeon 6975P-C).", "r²SCAN relaxation in a fixed cell, 5 runs (cell with vacuum): from 27 s (48 atoms, 12 k-points, 5 steps) to 70 s (96 atoms, 8 k-points, 5 steps) on 16 vCPUs (AMD EPYC), summing to 3.8 min.", "r²SCAN single point with band energies, 3 runs (bands at 22 k-points, cell with vacuum): from 47 s (48 atoms, 16 k-points) to 2.4 min (96 atoms, 8 k-points) on 16 vCPUs (AMD EPYC), summing to 5.6 min.", "r²SCAN single point with band energies, 2 runs (16 atoms, bands at 1 k-point): 10 s (60 k-points) and 10 s (48 k-points) on 4 vCPUs (AMD EPYC).", "HSE06 single point, 4 runs: from 18 s (16 atoms, 60 k-points) to 2.3 min (64 atoms, 6 k-points, cell with vacuum) on 16 vCPUs (AMD EPYC), summing to 5.5 min.", "Together these used 27 vCPU-hours.", "These runs were for 7 cuts of its faces together."]}}